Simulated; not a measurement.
{"formula": "Fr2SiB4O9", "space_group": "C2", "property": "refractive index and optical absorption", "method": {"name": "r²SCAN by independent particles, moved to HSE06's gap, without excitons, local fields, phonons or spin–orbit coupling", "program": "dft", "known_error": "In our tests on 54 crystals with direct gaps over 1.2 eV, it missed the refractive index measured below the gap by 3% on average, while Abbe numbers were about a quarter too high, and absorption near the edge was often only half the measured."}, "notes": ["The onsets share the error of HSE06's gap. In our tests on 19 crystals other than halides to which it gave over 6 eV, HSE06 missed the measured gap, mostly an edge of absorption, by 0.65 eV on average, and was usually too narrow.", "The remaining notes are on the crystal's structure and ground state.", "Nearly all the compounds of Fr from which the hull is built are copies of like elements' compounds, so a missing competing phase is likelier than usual.", "The gap in r²SCAN is typically 20 to 30% too narrow, by our tests."], "values": {"refractive_index_at_long_wavelengths": 1.61, "electronic_permittivity": 2.58, "refractive_index_at_589_nm": 1.62, "refractive_index_at_589_nm_by_polarisation": {"at 55° from a": 1.61, "along b": 1.61, "at 12° from c": 1.63}, "birefringence_at_long_wavelengths": 0.022, "birefringence_at_589_nm": 0.023, "abbe_number": 76, "onset_of_direct_absorption_at_1_per_μm_eV": 7.0, "onset_above_band_gap_eV": 0.96, "onset_of_direct_absorption_at_10_per_μm_eV": 8.26, "direct_absorption_at_589_nm_per_μm": 0, "efficiency_of_an_ideal_solar_cell_0.5_μm_thick_by_direct_absorption_percent": 0.0}, "structure": {"cell": {"a": 9.587, "b": 9.955, "c": 6.797, "beta": 133.71}, "sites": [["Fr", "2a", 0, 0, 0], ["Fr", "2b", 0, 0.2726, 0.5], ["Si", "2a", 0, 0.515, 0], ["B", "4c", 0.0516, 0.6758, 0.3828], ["B", "4c", 0.2221, 0.8167, 0.7915], ["O", "2b", 0, 0.5939, 0.5], ["O", "4c", 0.1152, 0.7634, 0.8365], ["O", "4c", 0.1167, 0.5995, 0.277], ["O", "4c", 0.1561, 0.4204, 0.0358], ["O", "4c", 0.214, 0.7712, 0.5952]], "relaxed_in": "r²SCAN", "starting_structure": "a guess, made by putting other elements into another crystal's structure, with its cell estimated from like compounds, by learned potentials and a fit to DFT's volumes"}, "ground_state": {"method": "r²SCAN", "program": "dft", "energy_above_hull_meV_per_atom": 0, "magnetic_order": "none"}, "notes_on_the_results": {"notes": ["Every transition is moved up by 1.03 eV, which makes the least direct gap 6.05 eV, as in HSE06. That is also its band gap, to within 0.02 eV.", "The transition across r²SCAN's least direct gap, at Γ, is weak: its Kane energy 2|p|²/m is 0.22 eV, as a mean over polarisations. The first transition at that point whose mean Kane energy is 1 eV or more lies 0.92 eV higher.", "Direct absorption that is under 1 per μm, but can still matter in a thick piece, begins at the least direct gap of 6.05 eV.", "Some polarisation reaches 1 per μm at 6.97 eV, and at 7.14 eV all of them do, a spread of 0.17 eV. The first polarisation lies along b and the last at 14° from c, 90° apart.", "Up to 13 eV, the mean ε₂, smoothed by 0.1 eV, has a peak of 2.1 at 10.6 eV."]}, "run_times": {"this_property": ["HSE06 single point with band energies (16 atoms, 3×3×3 k-mesh, bands at 5 k-points): 18 s on 16 vCPUs (Intel Xeon).", "r²SCAN single point with independent-particle optics, 2 runs (16 atoms, 4×4×4 k-mesh): 46 s (1 k-point for the optics, 32 empty bands) and 8.2 min (50 empty bands, k·p interpolation between the k-points) on 4 vCPUs (Intel Xeon).", "Together these used 41 vCPU-minutes."]}}